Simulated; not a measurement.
{"formula": "SrMnPF", "space_group": "P4/nmm", "property": "electronic permittivity and Born charges", "method": {"name": "HSE06 perturbation theory, with the ions held, on the structure from r²SCAN, in its magnetic order", "program": "dft", "known_error": "In our tests of HSE06 on 15 magnetic insulators, beside four in which it gave no value or didn't finish, the electronic permittivity was typically 6% from the measured one, and no crystal's mean error was much over 10%, except in two compounds of Eu, whose values were 20 and 51% too high."}, "notes": ["The indices and the reflectance, at normal incidence, hold well below the gap and above the vibrations, and the polarisability is by Clausius and Mossotti's relation. A single permittivity is a mean over directions, and the single index and the reflectance follow from the mean electronic permittivity. The principal indices are listed lowest first, and the birefringence is their spread.", "Tensors have x along a and y in the plane of a and b, and a Born tensor is that of the atom at its site's listed position, with a row for each direction of the field.", "The structure's stability wasn't tested in HSE06.", "The remaining notes are on the crystal's structure and ground state.", "r²SCAN can choose the wrong magnetic order, or give one to a crystal that really has none."], "caution": "Some of these results are doubtful; see the notes after them.", "structure": {"origin_choice": 2, "cell": {"a": 4.038, "c": 8.968}, "sites": [["Sr", "2c", 0.25, 0.25, 0.3419], ["Mn", "2a", 0.75, 0.25, 0], ["P", "2c", 0.25, 0.25, 0.8455], ["F", "2b", 0.75, 0.25, 0.5]], "relaxed_in": "r²SCAN", "starting_structure": "a calculated one from the Materials Project"}, "values": {"electronic_permittivity": 5.93, "refractive_index": 2.44, "principal_refractive_indices": [2.022, 2.618, 2.618], "birefringence": 0.596, "reflectance_below_the_gap": 0.175, "electronic_polarisability_Å3_per_formula_unit": 10.9, "electronic_permittivity_tensor": [[6.85, 0, 0], [0, 6.85, 0], [0, 0, 4.09]], "born_charges_e": [{"site": "Sr", "mean": 2.82, "tensor": [[2.57, 0, 0], [0, 2.57, 0], [0, 0, 3.31]]}, {"site": "Mn", "mean": 1.02, "tensor": [[1.43, 0, 0], [0, 1.43, 0], [0, 0, 0.21]]}, {"site": "P", "mean": -2.2, "tensor": [[-2.68, 0, 0], [0, -2.68, 0], [0, 0, -1.24]]}, {"site": "F", "mean": -1.64, "tensor": [[-1.32, 0, 0], [0, -1.32, 0], [0, 0, -2.28]]}]}, "ground_state": {"method": "r²SCAN", "program": "dft", "energy_above_hull_meV_per_atom": 0, "magnetic_order": "antiferromagnetic"}, "notes_on_the_results": {"notes": ["Where the gap without exact exchange is narrow or closed, as it is here, HSE06's electronic permittivity can be far off.", "The remaining notes are on the crystal's structure and ground state.", "Without a U, the gap in r²SCAN of a compound with moments on an open d shell can be several times too narrow."]}, "run_times": {"this_property": ["HSE06 single point (8 atoms, 64 k-points, spin-polarised): 50 s on 16 vCPUs (AMD EPYC).", "HSE06 DFPT permittivity and Born charges with their ground state (8 atoms, 64 k-points, 240-point k-mesh for the field's response in a reduced basis, 384-point k-mesh for the sum of the electric susceptibility, 3×3×3 k-mesh for the exact exchange in that response, spin-polarised): 73 min on 32 vCPUs (Intel Xeon).", "Together these used 39 vCPU-hours."]}}